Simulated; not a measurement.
{"case": "H as an interstitial at the interface of β-Si₃N₄ on Si(111)", "method": "The results below are calculated by density functional theory, and not measured. Each follows the name of its functional. The learned potential PET-MAD relaxed 310 starting structures. From its lowest, the roomiest holes, forms found in other regions and displacements of the best, r²SCAN in our DFT code (PAW, 500 eV, Gaussian smearing of 0.1 eV) relaxed 40 to 0.02 eV/Å on a shifted 3×3 k-mesh, and gave the listed sites' values on 6×6. The slab has a dipole correction. Its two ends are held, at the distance that PET-MAD's relaxation or else the clean cell gave, unless r²SCAN's stress across it was over 0.3 GPa and so reset that. HSE06, also in our DFT code, ran on the whole cell at r²SCAN's structures. Its value is its difference from r²SCAN on 3×3, added to r²SCAN's. Taking that on 2×2 instead moves the energies and shifts that are given by up to 0.01 eV. Band edges are the bulk crystal's in the same functional, placed in the cell by the potential at its atoms. A site has spin only where a moment is given, but HSE06 also allows it on the others that have no wide gap. Nothing has spin–orbit coupling.", "check_against_measurements": "This method failed its check against measurements: at Si/SiO₂, r²SCAN missed six segregation energies from silicon's interior by 0.46 eV (root mean square), binding all five donors and acceptors 0.4 to 0.5 eV too weakly, and HSE06 did no better. Four energies that involve the oxide's interior put the dopant 2.5 to 4.6 eV too high there, and five potential steps missed measured changes in the band offset, mostly at unknown densities of dopant, by 1.06 eV, against 0.64 eV for guessing no change. No measurement tested the offsets themselves, which site is lowest, or any interface but SiO₂ on Si and on SiC.", "numerical_checks": "In 13 cases at insulators, r²SCAN single points in VASP came within 0.06 eV of our DFT code's for one segregation energy each and any shift, and a finer k-mesh moved those by up to 0.03 eV. A longer search found one lower site for that energy, of N by 0.18 eV, and a form of Se in Si that only a dense sheet can take.", "limits": "This is one ordered interface at 0 K, with one dopant atom in each cell. It has no steps, dislocations, vacancies, clusters or second phases, which can dominate a real sample, and nothing tests whether so much of the dopant would dissolve.", "interface": "Calculated figures here are r²SCAN's, unless another method is named. The slab has 32 Å of Si(111), at r²SCAN's lattice constant (a = 5.444 Å), under 14 Å of β-Si₃N₄. The β-Si₃N₄ is stretched by 1.2% in the plane. It is a (0001) film, with one cell on 2×2 of silicon's, and three more Si and two more N atoms join the two crystals. No bond dangles, and hydrogen closes both outer faces. The cell has six Si atoms that bond both to N and to the semiconductor, with which they are counted. They lie over 3.2 Å of height, and of them one has one N neighbour, two have two N neighbours and three have three N neighbours. Five N atoms each bridge two or three of them. The joint is strained, with Si–Si bonds of 2.29 to 2.52 Å and distorted angles, so a dopant can gain by easing it. Joints of 16 compositions were annealed by switching bonds under a model of springs. The learned potential PET-MAD picked and annealed eight fully bonded ones, and this was the lowest of those in r²SCAN, by 0.54 eV a cell. It is a model, and not a measured structure. It was relaxed in r²SCAN with its top free, and its outer atoms at both ends are held from then on. Two dozen coolings of 3 ps with PET-MAD, which began at 700 to 1900 K, all returned to it.", "definitions": "The segregation energy is that of the cell with H on the lowest site found at the interface, less that with it on the lowest found in one side's interior, both as an interstitial. It is negative where the dopant prefers the interface, which reaches from about 3.2 Å under the boundary to 2.8 Å over it. The boundary is the height at which Si, below, meets β-Si₃N₄. The energies in sites count from that lowest site at the interface. Every cell is neutral and has one dopant, so in an interior too the dopants form a sheet. Its carriers can pass to the other side, 1 to 2 nm away, so that reference isn't a bulk crystal's at a set Fermi level. The shift, or potential step, is the rise that the dopant gives to the bands of β-Si₃N₄ against those of Si, from the electrostatic potential at each side's deep atoms. An offset is the edge of β-Si₃N₄ less that of Si. H was also tried in place of N or Si, with DFT only where the potential put that near the lowest. Sites that replace different atoms are compared at the chemical potentials that the crystals Si and Si₃N₄ set.", "warnings": ["There is no value at a lower density, so how far the results are from a lone dopant's is untested."], "dopant_density_in_1e14_per_cm2": 1.95, "segregation_energy_eV": {"from the interior of Si": {"r2SCAN": -1.75, "HSE06": -1.89}, "from the interior of β-Si₃N₄": {"r2SCAN": null, "HSE06": null}}, "potential_step_eV": {"r2SCAN": -0.1, "HSE06": -0.11}, "lowest_site_at_the_interface": {"relaxed_in": "r2SCAN", "place": "the interface", "sort": "as an interstitial", "height_over_the_boundary_A": -1.0, "neighbours": "1 N at 1.01 Å", "largest_move_of_another_atom_A": 0.7, "moment_muB": {"r2SCAN": 1.0}}, "partition_energy_eV": {"inside β-Si₃N₄ less inside Si": {"r2SCAN": null, "HSE06": null}}, "band_offsets_eV": {"r2SCAN": {"clean": {"valence": -1.01, "conduction": 3.31}, "doped": {"valence": -1.11, "conduction": 3.21}}, "HSE06": {"clean": {"valence": -1.31, "conduction": 3.44}, "doped": {"valence": -1.42, "conduction": 3.33}}}, "sites": [{"relaxed_in": "r2SCAN", "place": "the interior of Si", "sort": "as an interstitial", "height_over_the_boundary_A": -17.3, "neighbours": "2 Si at 1.63 Å", "counts_as_the_interface": false, "energy_eV": {"r2SCAN": 1.75, "HSE06": 1.89}}, {"relaxed_in": "r2SCAN", "place": "the interior of Si", "sort": "as an interstitial", "height_over_the_boundary_A": -14.2, "neighbours": "2 Si at 1.62 to 1.63 Å", "counts_as_the_interface": false, "energy_eV": {"r2SCAN": 1.8}}, {"relaxed_in": "r2SCAN", "place": "the interface", "sort": "as an interstitial", "height_over_the_boundary_A": -2.0, "neighbours": "1 Si at 1.49 Å", "moment_muB": {"r2SCAN": 1.0}, "counts_as_the_interface": true, "energy_eV": {"r2SCAN": 0.63}, "potential_step_eV": {"r2SCAN": 0.01}}, {"relaxed_in": "r2SCAN", "place": "the interface", "sort": "as an interstitial", "height_over_the_boundary_A": -1.6, "neighbours": "1 Si at 1.48 Å", "moment_muB": {"r2SCAN": 1.0}, "counts_as_the_interface": true, "energy_eV": {"r2SCAN": 1.21}, "potential_step_eV": {"r2SCAN": -0.15}}, {"relaxed_in": "r2SCAN", "place": "the interface", "sort": "as an interstitial", "height_over_the_boundary_A": -1.0, "neighbours": "1 N at 1.01 Å", "largest_move_of_another_atom_A": 0.7, "moment_muB": {"r2SCAN": 1.0}, "counts_as_the_interface": true, "energy_eV": {"r2SCAN": 0.0, "HSE06": 0.0}, "potential_step_eV": {"r2SCAN": -0.1, "HSE06": -0.11}}, {"relaxed_in": "r2SCAN", "place": "the interface", "sort": "as an interstitial", "height_over_the_boundary_A": 0.1, "neighbours": "1 N at 1.10 Å", "largest_move_of_another_atom_A": 0.6, "moment_muB": {"r2SCAN": 1.0}, "counts_as_the_interface": true, "energy_eV": {"r2SCAN": 0.95}, "potential_step_eV": {"r2SCAN": -0.45}}, {"relaxed_in": "r2SCAN", "place": "the interior of β-Si₃N₄", "sort": "as an interstitial", "height_over_the_boundary_A": 6.1, "neighbours": "1 N at 1.05 Å", "moment_muB": {"r2SCAN": 1.0}, "counts_as_the_interface": false, "energy_eV": {"r2SCAN": 2.44}, "raises_the_upper_ends_levels_against_the_lowers_by_eV": {"r2SCAN": -2.83}}, {"relaxed_in": "r2SCAN", "place": "the interior of β-Si₃N₄", "sort": "as an interstitial", "height_over_the_boundary_A": 9.4, "neighbours": "none within bonding distance", "moment_muB": {"r2SCAN": 1.0}, "counts_as_the_interface": false, "energy_eV": {"r2SCAN": 2.55}}], "change_in_an_electrons_potential_energy": {"about": "In r²SCAN, with the dopant on that lowest site: the median over the other atoms in slices of 4 Å, against the deep atoms of Si.", "height_over_the_boundary_A": [-31, -26, -22, -18, -14, -9, -6, -2, 2, 6, 10, 13], "eV": [0.0, 0.0, 0.0, 0.0, 0.0, -0.01, -0.02, -0.1, -0.12, -0.1, -0.1, -0.1]}, "why_null": ["For r²SCAN's segregation energy from β-Si₃N₄, HSE06's segregation energy from β-Si₃N₄, r²SCAN's partition energy and HSE06's partition energy: inside β-Si₃N₄ the dopant trades charge with Si, so that its energy there is largely that of charging the slab, and depends on its depth."], "structures": {"about": "Cartesian positions in Å, both relaxed in r²SCAN. The doped one has the lowest site at the interface, and began from PET-MAD's relaxed structure. Atoms count from 1.", "cell": [[7.6995, 0.0, 0.0], [-3.8497, 6.668, 0.0], [0.0, 0.0, 61.1867]], "boundary_z": 39.87, "held_atoms": [73, 74, 75, 76, 77, 78, 79, 80, 81, 82, 83, 84, 141, 142, 143, 144, 145, 146, 147, 148, 149, 150, 151, 152, 153, 154, 155, 156, 157, 158, 159, 160], "clean": ["Si 3.750 6.502 36.898", "Si 1.834 3.256 37.128", "Si -1.884 3.463 36.876", "Si 4.065 0.422 37.295", "Si 0.085 4.709 36.473", "Si 3.756 4.308 36.188", "Si 5.876 1.226 36.055", "Si 1.916 1.044 36.370", "Si 0.034 4.540 34.046", "Si 3.810 4.381 33.852", "Si 5.803 1.128 33.760", "Si 1.950 1.069 33.980", "Si 3.827 2.180 33.062", "Si 1.927 5.553 33.076", "Si -1.929 5.529 33.172", "Si 0.065 2.290 33.196", "Si 3.839 2.201 30.722", "Si 1.928 5.550 30.732", "Si -1.918 5.542 30.802", "Si 0.041 2.255 30.815", "Si 0.018 0.019 30.022", "Si 1.936 3.336 29.940", "Si -1.910 3.323 30.006", "Si -0.007 6.646 29.961", "Si 0.014 0.008 27.652", "Si 1.931 3.332 27.596", "Si -1.912 3.328 27.642", "Si -0.001 6.655 27.609", "Si 0.001 4.437 26.823", "Si 3.866 4.452 26.853", "Si 5.783 1.106 26.852", "Si 1.930 1.107 26.827", "Si 0.003 4.440 24.470", "Si 3.862 4.448 24.491", "Si 5.783 1.108 24.491", "Si 1.929 1.107 24.473", "Si 3.858 2.223 23.704", "Si 1.933 5.554 23.701", "Si -1.920 5.554 23.686", "Si 0.004 2.217 23.690", "Si 3.857 2.222 21.344", "Si 1.932 5.554 21.342", "Si -1.921 5.554 21.332", "Si 0.004 2.219 21.334", "Si -3.846 6.665 20.548", "Si 1.930 3.332 20.555", "Si -1.921 3.331 20.549", "Si 3.856 -0.001 20.555", "Si -3.847 6.666 18.192", "Si 1.929 3.332 18.197", "Si -1.921 3.332 18.193", "Si 3.855 -0.001 18.197", "Si 0.004 4.444 17.411", "Si 3.853 4.443 17.407", "Si 5.778 1.110 17.407", "Si 1.929 1.110 17.410", "Si 0.003 4.444 15.053", "Si 3.852 4.444 15.051", "Si 5.777 1.110 15.050", "Si 1.928 1.110 15.052", "Si 3.852 2.222 14.265", "Si 1.927 5.556 14.265", "Si -1.923 5.556 14.266", "Si 0.002 2.222 14.266", "Si 3.851 2.222 11.908", "Si 1.926 5.556 11.908", "Si -1.924 5.556 11.909", "Si 0.001 2.222 11.909", "Si -3.849 6.668 11.123", "Si 1.925 3.334 11.122", "Si -1.924 3.334 11.123", "Si 0.001 6.668 11.123", "Si 0.000 0.000 8.771", "Si 1.925 3.334 8.771", "Si -1.925 3.334 8.771", "Si 3.850 0.000 8.771", "Si 0.000 4.445 7.985", "Si 3.850 4.445 7.985", "Si 5.775 1.111 7.985", "Si 1.925 1.111 7.985", "H 0.000 4.445 6.500", "H 3.850 4.445 6.500", "H 5.775 1.111 6.500", "H 1.925 1.111 6.500", "N -0.601 5.926 40.351", "Si 1.660 0.026 40.510", "Si -0.329 4.212 40.524", "Si 4.643 0.295 40.396", "N 1.841 1.785 40.520", "N -1.924 3.444 40.427", "N 2.351 6.130 40.413", "N 3.290 3.790 41.828", "Si 4.868 3.040 41.846", "Si 3.110 5.524 41.881", "Si 1.897 2.754 41.949", "N 4.636 1.298 41.854", "N -2.985 6.196 41.982", "N 0.486 3.797 42.011", "N -0.580 5.993 43.371", "Si 1.681 0.035 43.406", "Si -0.401 4.257 43.404", "Si 4.672 0.362 43.332", "N 1.861 1.775 43.391", "N -1.989 3.513 43.326", "N 2.256 6.024 43.329", "N 3.257 3.786 44.790", "Si 4.857 3.077 44.784", "Si 3.063 5.522 44.795", "Si 1.855 2.746 44.830", "N 4.685 1.336 44.786", "N -3.041 6.238 44.834", "N 0.427 3.757 44.846", "N -0.599 6.004 46.270", "Si 1.652 0.035 46.279", "Si -0.407 4.268 46.277", "Si 4.655 0.375 46.244", "N 1.832 1.775 46.274", "N -2.002 3.548 46.244", "N 2.226 6.023 46.242", "N 3.245 3.786 47.701", "Si 4.844 3.085 47.691", "Si 3.049 5.521 47.696", "Si 1.842 2.749 47.714", "N 4.672 1.344 47.695", "N -3.055 6.238 47.717", "N 0.419 3.768 47.722", "N -0.608 6.008 49.181", "Si 1.641 0.042 49.166", "Si -0.417 4.271 49.164", "Si 4.650 0.377 49.149", "N 1.816 1.782 49.157", "N -2.011 3.550 49.142", "N 2.221 6.024 49.141", "N 3.239 3.787 50.614", "Si 4.837 3.082 50.588", "Si 3.050 5.524 50.590", "Si 1.830 2.755 50.600", "N 4.668 1.338 50.598", "N -3.054 6.247 50.609", "N 0.404 3.774 50.611", "N -0.613 6.010 52.189", "Si 1.636 0.048 52.069", "Si -0.424 4.271 52.068", "Si 4.649 0.376 52.059", "N 1.835 1.779 52.029", "N -2.022 3.577 52.020", "N 2.199 6.006 52.019", "N 3.236 3.788 53.620", "Si 4.842 3.139 53.479", "Si 2.994 5.503 53.480", "Si 1.870 2.722 53.487", "N 4.684 1.425 53.425", "N -3.141 6.222 53.433", "N 0.465 3.716 53.435", "H 5.633 3.572 54.653", "H 2.220 5.972 54.652", "H 1.851 1.821 54.662", "H 4.389 0.978 54.283", "H -2.613 6.195 54.294", "H 0.223 4.189 54.295", "Si 3.565 6.655 39.203", "Si 0.991 2.719 39.279", "Si 5.759 2.483 38.946", "N -0.389 1.714 38.982", "N 4.589 1.159 38.896"], "doped": ["Si 3.463 6.303 36.832", "Si 1.633 2.978 36.907", "Si -2.184 3.156 36.725", "Si 3.575 -0.277 36.627", "Si -0.213 4.160 35.982", "Si 3.509 4.121 36.031", "Si 5.495 0.886 35.986", "Si 1.568 0.772 36.062", "Si -0.231 4.163 33.628", "Si 3.565 4.154 33.667", "Si 5.528 0.852 33.634", "Si 1.642 0.830 33.685", "Si 3.577 1.938 32.883", "Si 1.678 5.299 32.851", "Si -2.187 5.274 32.907", "Si -0.247 1.951 32.833", "Si 3.611 1.976 30.520", "Si 1.703 5.319 30.498", "Si -2.157 5.309 30.536", "Si -0.222 1.981 30.485", "Si -0.216 -0.241 29.716", "Si 1.705 3.100 29.712", "Si -2.157 3.095 29.732", "Si -0.231 6.426 29.732", "Si -0.192 -0.212 27.360", "Si 1.731 3.126 27.357", "Si -2.126 3.126 27.371", "Si -0.200 6.457 27.371", "Si -0.196 4.240 26.581", "Si 3.659 4.240 26.570", "Si 5.581 0.905 26.586", "Si 1.734 0.907 26.574", "Si -0.167 4.269 24.222", "Si 3.686 4.269 24.214", "Si 5.609 0.935 24.225", "Si 1.761 0.935 24.217", "Si 3.690 2.050 23.431", "Si 1.762 5.386 23.434", "Si -2.086 5.385 23.430", "Si -0.163 2.051 23.435", "Si 3.717 2.080 21.073", "Si 1.791 5.415 21.076", "Si -2.058 5.415 21.072", "Si -0.134 2.081 21.076", "Si -3.980 6.530 20.288", "Si 1.795 3.196 20.289", "Si -2.054 3.196 20.286", "Si 3.720 -0.138 20.285", "Si -3.952 6.560 17.929", "Si 1.823 3.226 17.930", "Si -2.026 3.226 17.928", "Si 3.749 -0.108 17.928", "Si -0.098 4.342 17.141", "Si 3.752 4.342 17.142", "Si 5.677 1.008 17.141", "Si 1.827 1.008 17.142", "Si -0.069 4.371 14.783", "Si 3.780 4.371 14.784", "Si 5.705 1.037 14.783", "Si 1.855 1.037 14.784", "Si 3.784 2.153 13.997", "Si 1.859 5.487 13.996", "Si -1.991 5.487 13.997", "Si -0.066 2.153 13.996", "Si 3.811 2.182 11.639", "Si 1.887 5.516 11.639", "Si -1.963 5.516 11.639", "Si -0.038 2.182 11.639", "Si -3.884 6.632 10.852", "Si 1.890 3.298 10.852", "Si -1.960 3.298 10.852", "Si -0.035 6.632 10.852", "Si 0.000 0.000 8.499", "Si 1.925 3.334 8.499", "Si -1.925 3.334 8.499", "Si 3.850 0.000 8.499", "Si 0.000 4.445 7.714", "Si 3.850 4.445 7.714", "Si 5.775 1.111 7.714", "Si 1.925 1.111 7.714", "H 0.000 4.445 6.229", "H 3.850 4.445 6.229", "H 5.775 1.111 6.229", "H 1.925 1.111 6.229", "N -0.583 6.032 40.374", "Si 1.648 0.078 40.473", "Si -0.283 4.324 40.512", "Si 4.653 0.399 40.490", "N 1.809 1.849 40.464", "N -1.869 3.584 40.441", "N 2.335 6.207 40.421", "N 3.313 3.849 41.795", "Si 4.905 3.125 41.851", "Si 3.116 5.585 41.873", "Si 1.915 2.813 41.910", "N 4.674 1.384 41.935", "N -2.979 6.261 41.959", "N 0.525 3.878 41.991", "N -0.556 6.054 43.372", "Si 1.699 0.089 43.386", "Si -0.368 4.320 43.397", "Si 4.699 0.421 43.372", "N 1.875 1.832 43.360", "N -1.959 3.584 43.335", "N 2.274 6.070 43.335", "N 3.283 3.826 44.780", "Si 4.885 3.126 44.789", "Si 3.088 5.562 44.791", "Si 1.878 2.788 44.814", "N 4.714 1.385 44.817", "N -3.018 6.284 44.818", "N 0.453 3.803 44.839", "N -0.577 6.039 46.270", "Si 1.673 0.070 46.269", "Si -0.383 4.304 46.276", "Si 4.678 0.409 46.257", "N 1.851 1.810 46.259", "N -1.980 3.588 46.252", "N 2.248 6.054 46.242", "N 3.262 3.810 47.698", "Si 4.862 3.111 47.694", "Si 3.067 5.544 47.693", "Si 1.858 2.772 47.709", "N 4.690 1.370 47.707", "N -3.037 6.264 47.707", "N 0.436 3.792 47.721", "N -0.596 6.024 49.181", "Si 1.653 0.058 49.162", "Si -0.405 4.286 49.165", "Si 4.662 0.391 49.151", "N 1.827 1.798 49.150", "N -1.999 3.567 49.148", "N 2.233 6.039 49.138", "N 3.244 3.794 50.614", "Si 4.842 3.089 50.588", "Si 3.055 5.531 50.588", "Si 1.836 2.761 50.601", "N 4.674 1.345 50.602", "N -3.049 6.256 50.603", "N 0.410 3.780 50.612", "N -0.613 6.010 52.189", "Si 1.636 0.048 52.069", "Si -0.424 4.271 52.068", "Si 4.649 0.376 52.059", "N 1.835 1.779 52.029", "N -2.022 3.577 52.020", "N 2.199 6.006 52.019", "N 3.236 3.788 53.620", "Si 4.842 3.139 53.479", "Si 2.994 5.503 53.480", "Si 1.870 2.722 53.487", "N 4.684 1.425 53.425", "N -3.141 6.222 53.433", "N 0.465 3.716 53.435", "H 5.633 3.572 54.653", "H 2.220 5.972 54.652", "H 1.851 1.821 54.662", "H 4.389 0.978 54.283", "H -2.613 6.195 54.295", "H 0.223 4.189 54.295", "Si 3.508 6.690 39.155", "Si 0.932 2.742 39.197", "Si 5.747 2.623 38.969", "N -0.462 1.746 38.939", "N 4.553 1.434 39.154", "H 3.618 1.637 38.835"]}, "run_times": ["r²SCAN relaxation in our DFT code, 65 runs (165 to 166 atoms): 89 to 1,144 s each on 16 vCPUs (AMD EPYC, Intel Xeon).", "search of the dopant's sites with the learned potential PET-MAD (165 atoms): 668 s on 16 vCPUs (Intel Xeon).", "r²SCAN single point in our DFT code, 14 runs (2 to 166 atoms): 4 to 249 s each on 16 vCPUs (AMD EPYC).", "r²SCAN relaxation in our DFT code, 2 runs (166 atoms): 12,619 to 13,868 s each on 16 vCPUs (AMD EPYC).", "r²SCAN single point in our DFT code, 6 runs (166 atoms): 246 to 385 s each on 32 vCPUs (AMD EPYC).", "HSE06 single point in our DFT code, 4 runs (165 to 166 atoms): 73 to 217 s each on 16 vCPUs (AMD EPYC).", "HSE06 single point in our DFT code, 2 runs (166 atoms): 290 to 291 s each on 32 vCPUs (AMD EPYC).", "r²SCAN band edges of a bulk crystal in our DFT code, 4 runs (2 to 14 atoms): 4 to 10 s each on 16 vCPUs (AMD EPYC).", "HSE06 band edges of a bulk crystal in our DFT code, 2 runs (2 to 14 atoms): 6 to 14 s each on 16 vCPUs (AMD EPYC)."]}